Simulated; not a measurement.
{"material": "amorphous Ho₂Mg₂O₅ on monolayer MoSe₂", "family": "amorphous insulators on monolayer channels", "design": {"channel": "MoSe2", "host": "Mg", "guest": "Ho", "share": 0.5, "nitrogen": 0}, "what": "one cell of amorphous Ho₂Mg₂O₅", "formula": "Ho24Mg24O60", "method": "Quenched from the melt with the learned potential PET-MAD, which also gave the vibrations, and relaxed with its cell in r²SCAN (our DFT code). The gap with vibrations is from one snapshot, so its difference from the gap at rest is noisy. A gap is at Γ. It passes over one filled level for every 20 anions, and up to as many empty ones that are spread over fewer than ten atoms. The optical permittivity is from r²SCAN in VASP.", "check_against_measurements": {"summary": "This method failed its check, against 20 barriers for holes by photoemission on MoS₂ and WS₂ of one or more layers. A change of insulator was 1.31 eV off (root mean square), where 0.5 was allowed and predicting no change gives 1.28. The values were 1.0 eV off, and the worst, one each of TiO₂ and ZnO, 2.5 eV. Three changes of channel on silica were 0.95 eV off, against 0.57. Six conduction edges by internal photoemission were from 0.4 eV too low to 1.4 eV too high. These figures are from before hydrogen was tethered to the anions in the melt. The channel's gap, which the barrier for electrons subtracts, is unchecked, as are the density, the permittivity and the bonds.", "properties": {}}, "known_limit": "Where our DFT code holds a lanthanide's 4f shell in the core, it uses pslibrary's PAW files with an added f projector. That projector was set by agreement with VASP, so a repeat in VASP isn't wholly independent.", "caveats": ["The learned potential treated Ho as Y. DFT has Ho with its 4f shell in the core, so the edges leave out any 4f levels.", "By our own rule, a cell is partly crystallised if its cations' strongest Bragg peak is over half a perfect crystal's. Glassy ones have 0.15 to 0.4 of it, and some lie between.", "The hybrid's gaps of these glasses can miss those of real films by about 2 eV either way. Silica's is 9.9 eV against a measured 8.9 (Afanas'ev and Stesmans, 2000)."], "quench_ps": 14.4, "partly_crystallised": false, "density_g_cm3": 6.551, "optical_permittivity_zz": 3.504, "gap_ev": {"r2scan": 4.0, "hse06": 4.958, "dielectric_dependent_pbe0": 6.019, "dielectric_dependent_pbe0_with_vibrations": 5.711}, "cations": {"Ho": {"anions_around": 6.375, "median_bond_angstrom": 2.28}, "Mg": {"anions_around": 4.75, "median_bond_angstrom": 2.029}}, "largest_force_left_ev_angstrom": 0.05, "structure_from_learned_potential": {"lattice_angstrom": [[11.227, 0.0, 0.0], [0.0, 11.227, 0.0], [0.0, 0.0, 11.227]], "sites_fractional": [["Mg", 0.6131, 0.7588, 0.0408], ["O", 0.8134, 0.979, 0.8349], ["O", 0.7585, 0.8693, 0.0781], ["Mg", 0.8271, 0.619, 0.7893], ["Ho", 0.3138, 0.4759, 0.8654], ["Mg", 0.9942, 0.0258, 0.8506], ["O", 0.373, 0.1209, 0.6009], ["Ho", 0.5277, 0.1954, 0.4798], ["Ho", 0.6822, 0.9543, 0.494], ["O", 0.2325, 0.8491, 0.1634], ["Ho", 0.7987, 0.392, 0.593], ["O", 0.9264, 0.502, 0.699], ["Mg", 0.6897, 0.8531, 0.7748], ["Ho", 0.1201, 0.7636, 0.8441], ["Ho", 0.8195, 0.2048, 0.2863], ["Ho", 0.0148, 0.3639, 0.7972], ["Mg", 0.6026, 0.555, 0.8739], ["Mg", 0.0036, 0.9442, 0.3893], ["Ho", 0.2624, 0.2892, 0.6254], ["O", 0.6512, 0.1867, 0.8705], ["O", 0.2996, 0.816, 0.9208], ["O", 0.1822, 0.4396, 0.7192], ["O", 0.1604, 0.1884, 0.4804], ["Mg", 0.1789, 0.816, 0.5683], ["O", 0.8464, 0.549, 0.4789], ["O", 0.9174, 0.2901, 0.4513], ["Ho", 0.223, 0.2047, 0.9317], ["O", 0.8827, 0.3994, 0.9582], ["O", 0.2573, 0.1068, 0.0997], ["O", 0.506, 0.8975, 0.4073], ["O", 0.5807, 0.8159, 0.6355], ["O", 0.9962, 0.0934, 0.282], ["O", 0.1225, 0.1864, 0.7375], ["O", 0.6564, 0.648, 0.1763], ["Mg", 0.239, 0.0157, 0.7132], ["O", 0.4989, 0.8488, 0.1474], ["Mg", 0.103, 0.2322, 0.3193], ["O", 0.493, 0.3845, 0.2688], ["O", 0.8231, 0.7639, 0.6822], ["Ho", 0.9565, 0.4705, 0.3335], ["O", 0.6629, 0.0986, 0.3597], ["Mg", 0.006, 0.6082, 0.568], ["O", 0.5599, 0.5905, 0.452], ["Mg", 0.9586, 0.2652, 0.0523], ["Ho", 0.299, 0.6871, 0.0781], ["Mg", 0.2551, 0.5719, 0.6063], ["O", 0.2454, 0.3255, 0.2771], ["Mg", 0.4253, 0.8149, 0.5342], ["O", 0.521, 0.0907, 0.1095], ["Ho", 0.3771, 0.9611, 0.033], ["O", 0.8756, 0.2407, 0.7043], ["O", 0.4571, 0.6174, 0.9605], ["Ho", 0.3136, 0.4904, 0.3548], ["O", 0.6279, 0.0968, 0.6276], ["O", 0.6185, 0.359, 0.5197], ["Mg", 0.7477, 0.502, 0.1357], ["O", 0.3627, 0.4258, 0.5308], ["O", 0.8973, 0.5879, 0.1818], ["O", 0.3047, 0.6984, 0.462], ["O", 0.0408, 0.1351, 0.9762], ["O", 0.0741, 0.9411, 0.7083], ["O", 0.3237, 0.0547, 0.8604], ["Ho", 0.7107, 0.6714, 0.5483], ["O", 0.403, 0.6029, 0.2192], ["O", 0.7259, 0.7922, 0.3915], ["O", 0.373, 0.2904, 0.7976], ["Mg", 0.6219, 0.4457, 0.3639], ["O", 0.3482, 0.3785, 0.0468], ["Ho", 0.0861, 0.9847, 0.1259], ["Ho", 0.4849, 0.1237, 0.7774], ["Ho", 0.1502, 0.7402, 0.3268], ["Mg", 0.1875, 0.4001, 0.1336], ["O", 0.7638, 0.3943, 0.275], ["O", 0.0155, 0.337, 0.2003], ["Ho", 0.9957, 0.1511, 0.5726], ["Mg", 0.5204, 0.0028, 0.2675], ["O", 0.6332, 0.4472, 0.012], ["Ho", 0.6835, 0.0431, 0.0102], ["O", 0.0238, 0.8948, 0.9633], ["Ho", 0.3995, 0.2361, 0.1859], ["O", 0.0157, 0.7746, 0.4836], ["O", 0.9967, 0.8454, 0.2446], ["O", 0.7954, 0.1911, 0.088], ["Ho", 0.5274, 0.7245, 0.3035], ["Mg", 0.8636, 0.8258, 0.9447], ["O", 0.6715, 0.5291, 0.704], ["Ho", 0.4371, 0.7708, 0.7956], ["O", 0.1159, 0.5369, 0.4397], ["O", 0.4095, 0.1214, 0.3432], ["Mg", 0.2828, 0.0636, 0.4447], ["O", 0.6903, 0.7109, 0.8862], ["O", 0.1193, 0.3746, 0.9697], ["Mg", 0.9436, 0.8636, 0.6177], ["O", 0.944, 0.6753, 0.9069], ["Mg", 0.7549, 0.1239, 0.7466], ["O", 0.1323, 0.6825, 0.6709], ["O", 0.158, 0.5732, 0.1874], ["O", 0.3215, 0.8662, 0.6637], ["Ho", 0.0139, 0.5466, 0.0299], ["Mg", 0.4879, 0.487, 0.1081], ["Ho", 0.8236, 0.7616, 0.2292], ["O", 0.8845, 0.9977, 0.5185], ["O", 0.1794, 0.9284, 0.4292], ["O", 0.5498, 0.9322, 0.8822], ["Mg", 0.7264, 0.3114, 0.9676], ["O", 0.4051, 0.5878, 0.7177], ["O", 0.1833, 0.6064, 0.9421], ["Mg", 0.5124, 0.4933, 0.6015]]}, "structure_after_r2scan": {"lattice_angstrom": [[11.111, -0.228, 0.106], [-0.228, 11.219, -0.036], [0.106, -0.036, 11.193]], "sites_fractional": [["Mg", 0.6074, 0.7551, 0.041], ["O", 0.8177, 0.9802, 0.8337], ["O", 0.7595, 0.8692, 0.0772], ["Mg", 0.8269, 0.6159, 0.7844], ["Ho", 0.3105, 0.4755, 0.8699], ["Mg", 0.0022, 0.0246, 0.8499], ["O", 0.3725, 0.1194, 0.6041], ["Ho", 0.5354, 0.1824, 0.4855], ["Ho", 0.6879, 0.9516, 0.4927], ["O", 0.2329, 0.8533, 0.1615], ["Ho", 0.7978, 0.3922, 0.5888], ["O", 0.9276, 0.4989, 0.6953], ["Mg", 0.6947, 0.8526, 0.7715], ["Ho", 0.1228, 0.7637, 0.8437], ["Ho", 0.823, 0.2082, 0.281], ["Ho", 0.0126, 0.3632, 0.7942], ["Mg", 0.5957, 0.555, 0.8683], ["Mg", 0.0062, 0.9429, 0.3908], ["Ho", 0.2655, 0.2875, 0.6309], ["O", 0.6518, 0.1829, 0.8724], ["O", 0.3022, 0.8158, 0.923], ["O", 0.185, 0.4365, 0.722], ["O", 0.1625, 0.1924, 0.4825], ["Mg", 0.1852, 0.8129, 0.5694], ["O", 0.8463, 0.5473, 0.4753], ["O", 0.9227, 0.2931, 0.4465], ["Ho", 0.2249, 0.2066, 0.9372], ["O", 0.8832, 0.3945, 0.9527], ["O", 0.2569, 0.1081, 0.1024], ["O", 0.5108, 0.9017, 0.4083], ["O", 0.5881, 0.8155, 0.6315], ["O", 0.9955, 0.0911, 0.2849], ["O", 0.1152, 0.1852, 0.7394], ["O", 0.6482, 0.646, 0.1765], ["Mg", 0.2465, 0.0119, 0.7136], ["O", 0.4996, 0.8519, 0.1485], ["Mg", 0.0959, 0.2376, 0.3253], ["O", 0.4886, 0.3975, 0.2616], ["O", 0.8254, 0.7611, 0.6817], ["Ho", 0.9555, 0.4763, 0.3248], ["O", 0.6705, 0.0978, 0.3619], ["Mg", 0.0097, 0.6055, 0.565], ["O", 0.5593, 0.5907, 0.4514], ["Mg", 0.9584, 0.2635, 0.0466], ["Ho", 0.2932, 0.6888, 0.0784], ["Mg", 0.2615, 0.5715, 0.6146], ["O", 0.2414, 0.3282, 0.2766], ["Mg", 0.4313, 0.8169, 0.5377], ["O", 0.5195, 0.0948, 0.1095], ["Ho", 0.3741, 0.9628, 0.0377], ["O", 0.8727, 0.2449, 0.6977], ["O", 0.4544, 0.6194, 0.9676], ["Ho", 0.3089, 0.4929, 0.3591], ["O", 0.6301, 0.0906, 0.6297], ["O", 0.6122, 0.355, 0.5198], ["Mg", 0.7378, 0.5011, 0.1386], ["O", 0.3559, 0.4325, 0.5335], ["O", 0.891, 0.5884, 0.1759], ["O", 0.3086, 0.7025, 0.4632], ["O", 0.043, 0.1309, 0.9823], ["O", 0.083, 0.9314, 0.7121], ["O", 0.3223, 0.0565, 0.865], ["Ho", 0.7148, 0.6709, 0.5438], ["O", 0.3908, 0.6111, 0.2224], ["O", 0.7286, 0.7919, 0.3883], ["O", 0.3762, 0.2924, 0.7973], ["Mg", 0.6169, 0.4439, 0.3654], ["O", 0.3425, 0.3752, 0.0449], ["Ho", 0.0848, 0.9852, 0.1266], ["Ho", 0.4855, 0.127, 0.7804], ["Ho", 0.1527, 0.7432, 0.3283], ["Mg", 0.1812, 0.4007, 0.1347], ["O", 0.7601, 0.3923, 0.2757], ["O", 0.0074, 0.333, 0.2], ["Ho", 0.9922, 0.1569, 0.5697], ["Mg", 0.5221, 0.0065, 0.2675], ["O", 0.6304, 0.4491, 0.0071], ["Ho", 0.6807, 0.0389, 0.0102], ["O", 0.0269, 0.8928, 0.9631], ["Ho", 0.3976, 0.2405, 0.1885], ["O", 0.0197, 0.7708, 0.4846], ["O", 0.9983, 0.8423, 0.2472], ["O", 0.7927, 0.1895, 0.0871], ["Ho", 0.5239, 0.7266, 0.3059], ["Mg", 0.8629, 0.8234, 0.9413], ["O", 0.6737, 0.527, 0.6991], ["Ho", 0.4414, 0.774, 0.7993], ["O", 0.1153, 0.5394, 0.4301], ["O", 0.4138, 0.1266, 0.3443], ["Mg", 0.2807, 0.0701, 0.444], ["O", 0.686, 0.7129, 0.8833], ["O", 0.1173, 0.3732, 0.9672], ["Mg", 0.9501, 0.8615, 0.6187], ["O", 0.9425, 0.6729, 0.9047], ["Mg", 0.757, 0.1219, 0.7486], ["O", 0.1362, 0.678, 0.6719], ["O", 0.1458, 0.5731, 0.1814], ["O", 0.3286, 0.8634, 0.67], ["Ho", 0.0096, 0.5446, 0.0245], ["Mg", 0.4839, 0.496, 0.1085], ["Ho", 0.8224, 0.7611, 0.223], ["O", 0.8899, 0.9942, 0.5245], ["O", 0.1835, 0.9281, 0.43], ["O", 0.5502, 0.9336, 0.8814], ["Mg", 0.7224, 0.3109, 0.9699], ["O", 0.4136, 0.5861, 0.7263], ["O", 0.1819, 0.6061, 0.9386], ["Mg", 0.5122, 0.4912, 0.6018]]}, "run_times": ["r²SCAN and HSE06 on the channel in our DFT code, 2 runs (3 to 12 atoms): 10 to 58 s each on 16 vCPUs (AMD EPYC).", "melt, quench and vibrations of the glass with PET-MAD, 6 runs (108 atoms): 974 to 2,386 s each on 4 vCPUs (AMD EPYC, Intel Xeon).", "r²SCAN relaxation of the glass in our DFT code, 6 runs (108 atoms): 104 to 237 s each on 16 vCPUs (AMD EPYC).", "levels of the glass in our DFT code, once with HSE06 and twice with dielectric-dependent PBE0, 6 runs (108 atoms): 249 to 486 s each on 16 vCPUs (AMD EPYC, Intel Xeon).", "melt and quench of the film with PET-MAD, 16 runs (147 atoms): 894 to 2,949 s each on 4 vCPUs (AMD EPYC, Intel Xeon).", "relaxation of the sheet on the film with PET-MAD and D3, 16 runs (183 atoms): 288 to 731 s each on 4 vCPUs (AMD EPYC, Intel Xeon).", "r²SCAN+rVV10 relaxation of the stack in our DFT code, 16 runs (183 atoms): 102 to 398 s each on 16 vCPUs (AMD EPYC, Intel Xeon)."]}